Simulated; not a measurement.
{"formula": "Mn2TaAl", "space_group": "Fm-3m", "property": "surface energy and work function", "of": {"face": "(1 1 1)", "terminations": ["Ta, with Mn at 0.89 Å beneath it as cut", "Mn, with Al at 0.89 Å beneath it as cut"]}, "method": {"name": "r²SCAN on a slab", "program": "dft", "known_error": "In our r²SCAN tests on four faces of Fe and Ni, work functions were 0.25 to 1.0 eV too low, and Fe's mean surface energy matched measurement; other magnets' are untested."}, "notes": ["The slab was started in the crystal's magnetic order, and no other was tried at the face.", "The surface stress is rough: in our test on one face of a metal, it went from 0.8 to 1.9 N/m with the mesh and the thickness.", "The moments are sizes, for each element's outermost atoms, however deep those lie. Each is within a sphere whose radius is about 0.4 of its atom's shortest bond, so a change in that bond at the face changes the value by that alone.", "The cut breaks 24.5 Mn–Ta (2.66 Å), 18.3 Mn–Mn (3.07 Å), 18.3 Ta–Al (3.07 Å) and 12.2 Mn–Al (2.66 Å) bonds per nm², for the two new faces together.", "The slab's two sides differ, so its energy and stress are their means, and any pair of numbers is in the order of the terminations.", "The slab is bare and stoichiometric. A learned potential (PET-OMat) chose its cut and starting positions, from which r²SCAN relaxed it, with its middle held. A reconstruction may have been missed, and no other thickness was tried.", "The values leave out spin–orbit coupling.", "The remaining notes are on the crystal's structure and ground state.", "The magnetic orders were compared without spin–orbit coupling, which is strong on Ta, and can change which is lowest.", "r²SCAN can give a metal moments that are too large, or that the real one lacks, and can choose the wrong order."], "values": {"mean_surface_energy_J_per_m2": 2.41, "work_function_eV": [3.63, 3.24], "mean_tensile_surface_stress_averaged_over_directions_N_per_m": 1.6, "outer_atoms_move_out_from_slab_middle_A": [{"Ta": -0.19}, {"Mn": -0.03}], "moment_within_spheres_of_topmost_atoms_μB": [{"Ta": 0.8, "Mn": 2.64}, {"Ta": 0.77, "Mn": 3.9}], "their_moment_within_spheres_in_the_crystal_μB": [{"Ta": 0.81, "Mn": 2.95}, {"Ta": 0.81, "Mn": 2.95}]}, "structure": {"cell": {"a": 6.145}, "sites": [["Mn", "8c", 0.25, 0.25, 0.25], ["Ta", "4a", 0, 0, 0], ["Al", "4b", 0.5, 0.5, 0.5]], "relaxed_in": "r²SCAN", "starting_structure": "a calculated one from the Materials Project", "slab": {"atoms": 12, "thickness_A": 10.6, "surface_cell": {"a": 4.35, "b": 4.35, "gamma": 120.0}}}, "ground_state": {"method": "r²SCAN", "program": "dft", "energy_above_hull_meV_per_atom": 24, "magnetic_order": "ferrimagnetic"}, "notes_on_the_results": {"notes": ["Another cut of this face gives 2.33 J/m², as the mean of its two sides."]}, "run_times": {"this_property": ["The learned potential PET-OMat, first guess at the structure, which DFT may not use (4 atoms): 9 s on 4 vCPUs (AMD EPYC).", "The learned potential PET-OMat, screening and relaxations of candidate slabs, 3 runs (at most 96 atoms): from 20 s (1 face) to 78 s (8 faces) on 16 vCPUs (AMD EPYC), summing to 2.0 min.", "r²SCAN relaxation in a fixed cell, 4 runs (spin-polarised, cell with vacuum, 5 steps): from 29 s (20 atoms, 54 k-points) to 88 s (24 atoms, 45 k-points) on 16 vCPUs (Intel Xeon), summing to 3.2 min.", "r²SCAN single point, 5 runs (spin-polarised): from 21 s (12 atoms, 169 k-points, cell with vacuum) to 1.9 min (24 atoms, 104 k-points, cell with vacuum) on 16 vCPUs (Intel Xeon), summing to 5.5 min.", "r²SCAN single point, 3 runs (4 atoms, spin-polarised): from 57 s (3,211 k-points) to 1.8 min (3,510 k-points) on 4 vCPUs (Intel Xeon), summing to 3.9 min.", "Together these used 3.2 vCPU-hours.", "These runs were for 4 cuts of its faces together."]}}